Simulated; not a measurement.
{"material": "amorphous SiO₂/largely crystalline HfO₂ with an oxide layer of 50% Al and 50% Ba", "family": "dipole layers between amorphous silica and largely crystalline hafnia", "design": {"dopant": "Ba", "codopant": "Al", "share": 50}, "added_cations_1e14_per_cm2": {"Al": 3.63, "Ba": 3.63}, "method": "Learned potentials made this structure. NEP89 quenched the two films, and PET-MAD relaxed them, and then, with every mass set to 25 u, melted the middle of the stack at 5000 K, held it at 3200 K for 4.5 ps, cooled it to 1400 K in 9 ps and then to 100 K, and relaxed it. r²SCAN at 500 eV (PAW, Γ point, dipole correction) then relaxed it for up to 12 steps, towards 0.12 eV/Å. Atoms tagged 0 stayed where the potentials put them, and those tagged 2 moved as one body. The undoped stacks' and crystalline oxides' values were calculated beforehand in the DFT code, with the same PAW files. A threshold shift is the vacuum step of a blank, which is the same stack with a layer of HfO₂, less this stack's.", "check_against_measurements": "This method missed its check: for six elements, differences between mean shifts were 0.32 V off, where 0.25 was allowed and predicting no change gives 0.44. That supports a large change's direction, and not its size. The other quantities are unchecked. Measured with Al alone, in other stacks: +40 mV for each 10¹⁴/cm² (Suarez-Segovia et al., IEEE Electron Device Letters), and +0.12 V for 0.56 nm of its oxide (Zheng et al., IEEE Transactions on Electron Devices, 2022). No measured shift was compared for Ba.", "limits": "There is no silicon channel, gate metal or fixed charge, and the layer was put at the interface by hand. The potentials have no explicit long-range electrostatics. PET-MAD's energies favour large dipoles more than r²SCAN's do, so it probably exaggerates differences between layers. The slab's free faces can set its gap. The melt's height is fixed by an assumed volume for each oxide, which the added thickness mostly repeats.", "note": "This is one small glass. Its step scatters from glass to glass by 0.6 to 1.2 V, depending on the layer, so only the mean of many is a prediction. A state's shares are as the DFT code divides it among the atoms, and another division would give other shares.", "zero_of_the_shifts": "The blank only adds HfO₂ to HfO₂, which should shift nothing, yet its vacuum step lies 0.26 ± 0.05 V from that of the stack with no layer, for an unknown cause. So the zero of these shifts is unsure by about that much, and those from the blank were mostly more negative than the measured ones.", "threshold_shift_of_all_cells_V": {"mean": -0.695, "standard_error": 0.081, "cells": 128, "mean_from_the_stack_with_no_layer": -0.43}, "r2SCAN": {"vacuum_step_hafnia_less_silica_eV": -0.334, "slab_gap_eV": 4.279, "highest_filled_state_shares": {"O": 0.95, "Si": 0.0, "Hf": 0.05, "Ba": 0.0, "Al": 0.0}, "lowest_empty_state_shares": {"O": 0.56, "Si": 0.08, "Hf": 0.13, "Ba": 0.22, "Al": 0.02}, "threshold_shift_V": -1.593, "largest_force_left_eV_per_angstrom": 0.069, "dopants": {"Al": {"effective_coordination_number": 4.16, "oxygen_bond_angstrom": 1.79, "share_of_its_oxygens_on_Si": 0.25, "share_of_its_oxygens_on_Hf": 0.69}, "Ba": {"effective_coordination_number": 5.22, "oxygen_bond_angstrom": 2.712, "share_of_its_oxygens_on_Si": 0.52, "share_of_its_oxygens_on_Hf": 0.43}}, "Si_O_Si_bridges": 44, "oxygens_on_one_Si": 8, "O_O_bonds": 0}, "structure_from_the_learned_potentials": {"cell_angstrom": [10.5, 10.5, 29.0], "elements": "O O O O Si O O Si Si Si O O Si O O O O Si Si O O O O O Si Si O Si O O O O O Si Si Si O Si Si Si Si O O O O O O Si O O O O O O O O O O Si Si Si O O Si O O Si O O O Si O O O O O Hf O O Hf O O O O Hf O O O O O O O Hf O Hf O Hf O O Hf O O Hf Hf Hf Hf O Hf Hf O O Hf O O Hf O O O O O O Hf Hf O Hf O O O O O Hf Hf Hf O O Hf O Hf O O Hf O O O O Ba O Ba O Al Al O O O O Al O Ba O O Ba Al", "tags": "101101000001100010010001011001010111111110001101100101011110111010010001211112222122122111112211122211121112211212122121211121121212222212211222111111111111111111", "positions_angstrom": [[2.499, 6.84, 10.243], [8.428, 9.501, 7.427], [1.312, 2.373, 9.551], [3.996, 9.822, 12.012], [6.46, 1.243, 5.95], [7.077, 6.357, 11.631], [7.334, 5.438, 5.667], [0.918, 10.482, 6.465], [5.293, 10.36, 8.195], [8.407, 6.592, 6.126], [3.147, 2.494, 6.034], [7.301, 5.822, 14.347], [6.59, 7.862, 11.134], [2.041, 4.934, 6.004], [6.105, 4.55, 7.917], [6.341, 0.931, 7.543], [5.272, 10.494, 9.804], [0.314, 2.493, 8.277], [7.405, 8.448, 8.122], [1.884, 10.316, 9.964], [0.814, 1.424, 7.187], [8.409, 8.034, 5.295], [5.873, 8.886, 7.734], [4.589, 5.295, 9.99], [0.693, 5.272, 6.871], [4.6, 0.546, 11.181], [5.618, 1.474, 12.074], [3.574, 0.929, 6.079], [9.287, 2.164, 8.67], [5.641, 3.035, 9.947], [3.861, 0.274, 7.554], [2.366, 10.366, 13.898], [2.281, 0.068, 5.567], [0.57, 9.687, 9.273], [3.168, 9.107, 13.229], [10.369, 4.626, 11.66], [3.778, 6.002, 12.404], [1.027, 6.673, 9.625], [9.261, 1.825, 10.265], [7.522, 5.31, 12.784], [1.053, 0.813, 13.627], [7.872, 6.982, 7.618], [10.147, 10.115, 5.516], [5.003, 0.852, 5.28], [7.015, 8.821, 12.346], [0.279, 8.167, 9.802], [0.218, 3.897, 7.536], [6.467, 2.643, 11.303], [3.467, 1.642, 10.794], [9.927, 5.966, 6.1], [1.153, 6.205, 8.099], [4.128, 8.544, 14.372], [7.592, 0.254, 5.29], [1.184, 1.343, 12.064], [3.555, 4.084, 8.044], [7.783, 1.779, 10.86], [5.023, 7.692, 10.74], [6.795, 3.841, 12.401], [1.919, 1.31, 10.634], [6.264, 4.364, 6.285], [3.966, 6.456, 10.887], [9.908, 0.203, 10.079], [0.003, 5.652, 10.368], [4.898, 4.13, 8.958], [9.914, 3.117, 11.114], [6.743, 2.852, 5.836], [3.355, 4.049, 6.418], [1.179, 4.944, 12.518], [0.94, 9.397, 7.669], [4.732, 4.597, 5.73], [8.635, 9.6, 5.818], [7.442, 8.329, 9.769], [4.454, 9.448, 21.904], [2.924, 9.35, 18.054], [0.187, 9.409, 17.976], [3.153, 2.585, 18.338], [9.82, 3.909, 17.853], [7.222, 0.702, 23.664], [1.924, 9.446, 21.698], [0.682, 2.448, 23.286], [7.222, 7.704, 23.676], [5.02, 5.668, 18.279], [7.222, 4.197, 23.67], [4.779, 4.202, 23.712], [2.261, 2.475, 16.351], [4.779, 7.696, 23.715], [4.458, 2.45, 21.899], [8.255, 7.671, 19.988], [0.5, 0.628, 19.946], [8.457, 2.239, 18.029], [3.058, 4.369, 20.027], [3.787, 1.103, 16.361], [5.927, 2.449, 23.293], [9.701, 9.448, 21.907], [7.017, 2.51, 19.543], [5.795, 4.129, 20.099], [4.252, 0.574, 18.245], [4.78, 0.701, 23.715], [7.173, 5.957, 21.715], [5.926, 9.448, 23.296], [10.254, 5.901, 18.246], [5.404, 9.274, 17.911], [9.56, 0.585, 18.505], [0.677, 5.949, 23.289], [1.67, 2.361, 19.655], [1.604, 9.378, 19.605], [1.052, 4.186, 16.738], [3.339, 7.698, 22.184], [5.922, 5.949, 23.296], [0.538, 4.006, 19.649], [0.569, 1.968, 17.783], [8.586, 7.7, 22.197], [3.069, 0.611, 19.996], [7.172, 9.45, 21.711], [6.817, 5.874, 19.533], [4.456, 5.95, 21.896], [10.034, 4.202, 23.717], [0.479, 7.692, 19.785], [1.976, 7.702, 23.662], [5.609, 2.754, 18.043], [9.702, 5.952, 21.903], [1.447, 5.897, 19.546], [6.833, 9.413, 19.554], [2.517, 6.391, 17.768], [3.342, 4.2, 22.181], [5.722, 7.657, 19.848], [3.018, 7.656, 20.061], [1.929, 2.451, 21.698], [5.83, 0.7, 19.592], [1.976, 4.196, 23.655], [4.222, 7.602, 18.481], [3.344, 0.699, 22.181], [8.59, 4.201, 22.196], [10.035, 0.7, 23.715], [9.705, 2.452, 21.903], [0.681, 9.446, 23.288], [7.577, 6.518, 17.671], [8.592, 0.7, 22.193], [1.975, 0.696, 23.652], [8.28, 4.274, 19.728], [9.363, 7.721, 18.233], [1.926, 5.955, 21.702], [10.033, 7.697, 23.72], [7.178, 2.454, 21.709], [9.123, 5.142, 12.583], [5.988, 3.378, 15.674], [10.275, 10.368, 13.812], [1.374, 8.661, 15.775], [8.309, 0.681, 20.104], [4.452, 3.996, 18.892], [2.241, 6.208, 13.207], [1.982, 8.015, 12.847], [8.171, 9.564, 18.05], [1.228, 1.977, 14.721], [8.593, 4.385, 16.34], [2.317, 5.333, 16.313], [9.296, 7.494, 16.042], [9.652, 8.563, 12.277], [2.057, 6.296, 14.927], [3.499, 4.038, 15.982], [6.407, 8.926, 14.887], [8.289, 6.054, 16.003]]}, "structure_after_r2SCAN": {"cell_angstrom": [10.5, 10.5, 29.0], "elements": "O O O O Si O O Si Si Si O O Si O O O O Si Si O O O O O Si Si O Si O O O O O Si Si Si O Si Si Si Si O O O O O O Si O O O O O O O O O O Si Si Si O O Si O O Si O O O Si O O O O O Hf O O Hf O O O O Hf O O O O O O O Hf O Hf O Hf O O Hf O O Hf Hf Hf Hf O Hf Hf O O Hf O O Hf O O O O O O Hf Hf O Hf O O O O O Hf Hf Hf O O Hf O Hf O O Hf O O O O Ba O Ba O Al Al O O O O Al O Ba O O Ba Al", "tags": "101101000001100010010001011001010111111110001101100101011110111010010001211112222122122111112211122211121112211212122121211121121212222212211222111111111111111111", "positions_angstrom": [[2.449, 6.67, 10.239], [8.428, 9.501, 7.427], [1.339, 2.392, 9.523], [3.965, 9.688, 12.018], [6.46, 1.243, 5.95], [7.042, 6.254, 11.363], [7.334, 5.438, 5.667], [0.918, 10.482, 6.465], [5.293, 10.36, 8.195], [8.407, 6.592, 6.126], [3.147, 2.494, 6.034], [6.958, 5.683, 14.027], [6.484, 7.789, 11.054], [2.041, 4.934, 6.004], [6.105, 4.55, 7.917], [6.341, 0.931, 7.543], [5.193, 10.456, 9.801], [0.314, 2.493, 8.277], [7.405, 8.448, 8.122], [1.878, 10.286, 9.89], [0.814, 1.424, 7.187], [8.409, 8.034, 5.295], [5.873, 8.886, 7.734], [4.619, 5.202, 10.065], [0.693, 5.272, 6.871], [4.52, 0.438, 11.206], [5.582, 1.373, 12.033], [3.574, 0.929, 6.079], [9.287, 2.164, 8.67], [5.558, 2.892, 9.822], [3.861, 0.274, 7.554], [2.053, 10.234, 13.604], [2.281, 0.068, 5.567], [0.546, 9.64, 9.257], [2.982, 8.98, 13.131], [10.257, 4.529, 11.561], [3.74, 5.9, 12.402], [0.974, 6.618, 9.624], [9.211, 1.704, 10.216], [7.391, 5.192, 12.535], [0.685, 0.574, 13.332], [7.872, 6.982, 7.618], [10.147, 10.115, 5.516], [5.003, 0.852, 5.28], [6.862, 8.645, 12.334], [0.28, 8.118, 9.781], [0.218, 3.897, 7.536], [6.407, 2.475, 11.151], [3.373, 1.56, 10.941], [9.927, 5.966, 6.1], [1.153, 6.205, 8.099], [3.8, 8.407, 14.364], [7.592, 0.254, 5.29], [0.881, 1.239, 11.844], [3.555, 4.084, 8.044], [7.706, 1.592, 10.729], [4.924, 7.629, 10.646], [6.737, 3.725, 12.154], [1.857, 1.263, 10.578], [6.264, 4.364, 6.285], [3.918, 6.372, 10.887], [9.854, 0.118, 9.949], [-0.122, 5.636, 10.319], [4.898, 4.13, 8.958], [9.767, 3.053, 11.037], [6.743, 2.852, 5.836], [3.355, 4.049, 6.418], [1.127, 4.767, 12.33], [0.94, 9.397, 7.669], [4.732, 4.597, 5.73], [8.635, 9.6, 5.818], [7.404, 8.336, 9.76], [3.826, 9.08, 21.422], [2.355, 8.985, 17.607], [-0.377, 9.084, 17.544], [2.647, 2.22, 17.934], [9.234, 3.547, 17.437], [6.595, 0.334, 23.181], [1.297, 9.079, 21.215], [0.055, 2.081, 22.804], [6.595, 7.336, 23.193], [4.456, 5.327, 17.786], [6.594, 3.829, 23.188], [4.152, 3.835, 23.23], [1.729, 2.2, 15.975], [4.151, 7.329, 23.232], [3.83, 2.083, 21.416], [7.645, 7.34, 19.512], [-0.108, 0.29, 19.507], [7.895, 1.883, 17.564], [2.46, 4.034, 19.532], [3.15, 0.75, 15.94], [5.3, 2.081, 22.81], [9.073, 9.08, 21.424], [6.408, 2.168, 19.036], [5.19, 3.778, 19.637], [3.64, 0.179, 17.774], [4.153, 0.333, 23.232], [6.546, 5.589, 21.232], [5.298, 9.08, 22.813], [9.626, 5.543, 17.844], [4.846, 8.905, 17.445], [8.982, 0.244, 18.058], [0.05, 5.581, 22.806], [1.088, 2.007, 19.192], [1.014, 9.031, 19.158], [0.51, 3.899, 16.38], [2.712, 7.331, 21.701], [5.294, 5.582, 22.813], [-0.069, 3.631, 19.227], [0.027, 1.624, 17.339], [7.959, 7.333, 21.715], [2.452, 0.235, 19.519], [6.544, 9.082, 21.228], [6.22, 5.525, 19.056], [3.829, 5.583, 21.413], [9.407, 3.835, 23.235], [-0.122, 7.351, 19.338], [1.348, 7.334, 23.179], [5.1, 2.513, 17.507], [9.075, 5.584, 21.42], [0.835, 5.529, 19.115], [6.25, 9.064, 19.072], [1.922, 6.063, 17.402], [2.715, 3.832, 21.698], [5.126, 7.301, 19.387], [2.418, 7.319, 19.603], [1.302, 2.084, 21.215], [5.231, 0.373, 19.063], [1.348, 3.828, 23.172], [3.636, 7.244, 18.033], [2.717, 0.331, 21.699], [7.963, 3.833, 21.713], [9.408, 0.332, 23.233], [9.077, 2.085, 21.421], [0.053, 9.079, 22.805], [7.009, 6.236, 17.177], [7.965, 0.332, 21.71], [1.348, 0.329, 23.169], [7.676, 3.934, 19.202], [8.837, 7.397, 17.819], [1.299, 5.588, 21.22], [9.406, 7.329, 23.237], [6.55, 2.087, 21.226], [9.021, 5.084, 12.494], [5.456, 3.304, 15.176], [9.97, 10.056, 13.476], [0.936, 8.466, 15.423], [7.688, 0.292, 19.612], [3.88, 3.652, 18.404], [2.112, 6.087, 13.019], [1.864, 7.864, 12.622], [7.585, 9.222, 17.535], [0.652, 1.764, 14.389], [8.085, 4.066, 15.89], [1.759, 5.042, 15.955], [8.876, 7.194, 15.658], [9.416, 8.12, 12.144], [1.639, 6.14, 14.666], [2.944, 3.768, 15.582], [6.19, 8.583, 14.958], [7.867, 5.756, 15.634]]}, "run_times": ["melt and quench of 2 cells with the learned potential PET-MAD, 64 runs (162 atoms): 2,515 to 5,271 s each on 4 vCPUs (AMD EPYC, Intel Xeon).", "r²SCAN relaxation, 128 runs (162 atoms): 84 to 915 s each on 16 vCPUs (AMD EPYC, Intel Xeon).", "HSE06 single point, 4 runs (162 atoms): 379 to 1,149 s each on 16 vCPUs (AMD EPYC, Intel Xeon)."]}